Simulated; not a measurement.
{"fragment": "SiCH2CHCH2", "formula": "SiC3H5", "face": "NiSi₂(111)", "about": "Part of a network of reactions for the thermal atomic layer deposition of NiSi2 on itself. The slab was cut from the crystal at rev-vdW-DF2's lattice (a = 5.437 Å), and is 10.9 Å thick, with its lowest 50% of atoms held and Si outermost. In rev-vdW-DF2 it had the lowest surface energy of 18 endings of 9 low-index faces that aren't polar, each in its smallest cell, at chemical potentials midway between those of the film's equilibria with its two neighbouring solids. In rev-vdW-DF2's tests of this slab with Cl, CO and an adatom, a finer k-mesh than the energies' moved an energy of adsorption by up to 0.02 eV (2.5%), a wider cell (where the site was the same) by 0.009 eV (1.1%), and more held layers by 0.01 eV (1.2%), where the percentages are of those energies' mean size.", "method": "Plane-wave PAW DFT. rev-vdW-DF2 made the structures and vibrations, from starts that learned potentials proposed, and r²SCAN+rVV10, optB88-vdW and RPBE are single points on those structures. optB88-vdW is close kin to rev-vdW-DF2, so their agreement shows little, and RPBE has no dispersion, so it binds large fragments too weakly. A star marks what is adsorbed. Each fragment is alone in its cell on a clean face, where a film that grows is crowded and rough. Energies are electronic, with no zero-point energy unless they say so. The slab is Ni36Si72, with its lowest 54 atoms held, in a cell of 1.15 nm² by 27.5 Å, with a dipole correction. Its k-mesh is 2×2 shifted for structures and 3×3 shifted for energies, which are extrapolated from a Gaussian smearing of 0.2 eV. Each energy had a search for lower electronic states. rev-vdW-DF2's also tested for a magnet, and the other methods have spin only where it found one. Free molecules and solids were relaxed in rev-vdW-DF2 too, in cells and meshes of their own, and each method has one cutoff for them and the slab. Atoms count as bonded within 1.22 times the sum of their covalent radii plus 0.1 Å, and hollows of different stacking aren't told apart. Wavenumbers are with the slab held still, so by the reduced mass the stretch of a bond to one of its atoms is too low, by up to about half where that atom is much the lighter.", "search": "The learned potential PET-MAD relaxed 112 starts, which were made by docking it at random sites. It then tried 64 changes to the lowest. Another learned potential relaxed 144 more starts. DFT relaxed 2 of the proposed structures.", "known_errors": ["Against 9 binding energies of H, O and small molecules on Ru, Rh and Ir, derived from measurements, the mean absolute error was 0.33 eV (29% of the mean size) in rev-vdW-DF2, 0.49 (43%) in r²SCAN+rVV10, 0.33 (29%) in optB88-vdW and 0.29 (25%) in RPBE. In rev-vdW-DF2, all of them were too strong. RPBE's error is mostly that of NH₃ and two alkanes, which it binds too weakly or not at all. In rev-vdW-DF2, 7 differences between them of over 0.2 eV (0.61 on average) were 25% off, and 100% had the right sign. So rev-vdW-DF2 missed our pass mark (0.2 eV and 25%, with differences under 50% off and 85% right in sign). Trends between faces are barely tested. No measured case had a halogen, a precursor or a large ligand, or was on Mo or a compound.", "A random 75 early fragments were searched again, about three times as hard and from another seed. In rev-vdW-DF2 that found a state over 0.1 eV lower (3% of a mean formation energy) in 6 of them, by at most 0.8 eV. The larger ones among them had had about 50 to 65 starts on PET-MAD, where later ones have 112."], "first_starts_that_became_something_else_on_PET-MAD": {"CH2CHCH2* + Si*": 16, "[CH2]1[CH]2[CH2][Si]12*": 4, "cyclo[CH(CH2)CH2Si]*": 4}, "formation_energy_eV": {"reaction": "3 CH4(g) + SiH4(g) → SiCH2CHCH2* + 5.5 H2(g)", "rev-vdW-DF2": 2.12, "r²SCAN+rVV10": 2.38, "optB88-vdW": 2.15, "RPBE": 3.3, "range": "1.18 eV, 47% of their mean size (0.26 eV without RPBE)", "signs": "agree"}, "in_rev-vdW-DF2": {"bonded": "C to 1 Si (×2); Si to 1 Ni and 2 Si", "bonds_to_the_slab_Å": {"C1–Si(s)": [1.98], "C4–Si(s)": [1.97], "Si9–Si(s)": [2.35, 2.39], "Si9–Ni(s)": [2.41]}, "own_bonds_Å": {"C1–H2": 1.1, "C1–H3": 1.1, "C1–C4": 1.57, "C4–H5": 1.1, "C4–C6": 1.54, "C6–H7": 1.1, "C6–H8": 1.1, "C6–Si9": 1.93}, "bader_charge_e": -1.0, "bader_charges_e": {"C1": -0.59, "H2": 0.01, "H3": 0.02, "C4": -0.54, "H5": 0.01, "C6": -0.63, "H7": 0.02, "H8": 0.01, "Si9": 0.69}, "work_function_eV": {"clean": 4.74, "with_it": 4.35}, "d_band_centre_of_the_bonded_atoms_when_clean_eV": -2.67, "largest_move_of_a_slab_atom_Å": 0.3, "poses_and_their_eV_above_it_on_the_structures_mesh": [["C to 1 Si (×2); Si to 1 Ni and 2 Si", 0.0], ["C to 1 Si; Si to 1 Ni and 2 Si", 0.42]], "structure_Å": "C1 0.00 0.00 1.83; H2 -0.99 0.27 2.24; H3 0.44 -0.74 2.51; C4 0.92 1.27 1.80; H5 1.89 1.00 2.26; C6 0.32 2.48 2.53; H7 1.12 3.22 2.75; H8 -0.13 2.20 3.50; Si9 -0.99 3.43 1.47; Si(s) -0.39 -0.98 0.15; Si(s) 1.40 1.93 0.01; Ni(s) -0.42 3.14 -0.85; Si(s) -2.44 2.17 0.10; Si(s) -0.53 5.35 0.15"}, "run_times": ["a search for a fragment's poses with the learned potential PET-MAD (117 atoms): 1,113 s on 16 vCPUs (AMD EPYC).", "relaxations with a learned potential, and not DFT (117 atoms): 30 s on one shared H100.", "rev-vdW-DF2 relaxation of a slab, 3 runs (108 to 117 atoms): 33 to 153 s each on 16 vCPUs (AMD EPYC, Intel Xeon).", "rev-vdW-DF2 single point on a slab, with a search for lower electronic states, 3 runs (108 to 117 atoms): 26 to 500 s each on 16 vCPUs (AMD EPYC).", "r²SCAN+rVV10 single point on a slab, with a search for lower electronic states, 2 runs (108 to 117 atoms): 128 to 158 s each on 16 vCPUs (AMD EPYC).", "optB88-vdW single point on a slab, with a search for lower electronic states, 2 runs (108 to 117 atoms): 47 to 58 s each on 16 vCPUs (AMD EPYC).", "RPBE single point on a slab, with a search for lower electronic states, 2 runs (108 to 117 atoms): 45 to 65 s each on 16 vCPUs (AMD EPYC).", "rev-vdW-DF2 force constants of an adsorbate by finite differences in the DFT code, 2 runs (117 atoms): 598 to 642 s each on 16 vCPUs (AMD EPYC)."]}